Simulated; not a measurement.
{"material": "amorphous SiO₂/largely crystalline HfO₂ with an oxide layer of Tm", "family": "dipole layers between amorphous silica and largely crystalline hafnia", "design": {"dopant": "Tm", "codopant": null, "share": 50}, "added_cations_1e14_per_cm2": {"Tm": 7.26}, "method": "Learned potentials made this structure. NEP89 quenched the two films, and PET-MAD relaxed them, and then, with every mass set to 25 u, melted the middle of the stack at 5000 K, held it at 3200 K for 4.5 ps, cooled it to 1400 K in 9 ps and then to 100 K, and relaxed it. r²SCAN in our DFT code at 500 eV (PAW, Γ point, dipole correction) then relaxed it for up to 12 steps, towards 0.12 eV/Å. Atoms tagged 0 stayed where the potentials put them, and those tagged 2 moved as one body. The undoped stacks' and crystalline oxides' values were calculated beforehand in our DFT code, with the same PAW files. A threshold shift is the vacuum step of a blank, which is the same stack with a layer of HfO₂, less this stack's. The learned potential is poor for open 4f shells, so it melted Lu in place of Tm, and only the DFT relaxation tells the two apart. There Tm is trivalent, with its 4f electrons held in the core, so their levels are left out of the gap.", "check_against_measurements": "This method missed its check: for six elements, differences between mean shifts were 0.32 V off, where 0.25 was allowed and predicting no change gives 0.44. That supports a large change's direction, and not its size. The other quantities are unchecked. No measured shift was compared for Tm.", "limits": "There is no silicon channel, gate metal or fixed charge, and the layer was put at the interface by hand. The potentials have no explicit long-range electrostatics. PET-MAD's energies favour large dipoles more than r²SCAN's do, so it probably exaggerates differences between layers. The slab's free faces can set its gap. The melt's height is fixed by an assumed volume for each oxide, which the added thickness mostly repeats.", "note": "This is one small glass. Its step scatters from glass to glass by 0.6 to 1.2 V, depending on the layer, so only the mean of many is a prediction. A state's shares are as our DFT code divides it among the atoms, and another division would give other shares.", "caution": "Some of these results are doubtful; see the notes after them.", "zero_of_the_shifts": "The blank only adds HfO₂ to HfO₂, which should shift nothing, yet its vacuum step lies 0.26 ± 0.05 V from that of the stack with no layer, for an unknown cause. So the zero of these shifts is unsure by about that much, and those from the blank were mostly more negative than the measured ones.", "threshold_shift_of_all_cells_V": {"mean": -0.266, "standard_error": 0.083, "cells": 126, "mean_from_the_stack_with_no_layer": -0.01}, "r2SCAN": {"vacuum_step_hafnia_less_silica_eV": -2.624, "slab_gap_eV": 3.561, "highest_filled_state_shares": {"O": 0.94, "Si": 0.03, "Hf": 0.01, "Tm": 0.02}, "lowest_empty_state_shares": {"O": 0.4, "Si": 0.0, "Hf": 0.6, "Tm": 0.0}, "threshold_shift_V": 1.626, "largest_force_left_eV_per_angstrom": 0.102, "dopants": {"Tm": {"effective_coordination_number": 4.97, "oxygen_bond_angstrom": 2.197, "share_of_its_oxygens_on_Si": 0.39, "share_of_its_oxygens_on_Hf": 0.67}}, "Si_O_Si_bridges": 41, "oxygens_on_one_Si": 14, "O_O_bonds": 0}, "structure_from_the_learned_potentials": {"cell_angstrom": [10.5, 10.5, 29.0], "elements": "O O Si Si Si Si O Si O O O Si O O O O O O O O Si Si Si Si O O O O O O O Si O O O O O O Si O Si O O O Si Si Si Si O O Si Si Si O O O Si O O O O O O Si Si Si O O O O O O Hf O O O Hf O Hf O O Hf Hf O Hf O O O O Hf O Hf Hf O O O O O O O O O O O O O O O O Hf O O Hf Hf O Hf O O O O Hf Hf Hf O Hf Hf Hf Hf O O O O O O Hf O O O O Hf Hf O O Hf O Tm O O O O Tm O O O Tm O O Tm Tm Tm Tm O O Tm", "tags": "01000011111001110101001001000010001001101101101111101111101100010011000011211122222122212221112211222121211111121222211212121221121122211211212111111111111111111111", "positions_angstrom": [[1.488, 1.186, 6.862], [3.691, 1.478, 9.845], [5.208, 3.607, 6.206], [2.001, 6.512, 8.427], [0.108, 1.765, 7.557], [2.524, 10.424, 6.636], [9.959, 5.12, 11.636], [0.186, 1.103, 10.629], [3.05, 2.98, 12.064], [3.949, 0.543, 12.282], [8.168, 3.075, 11.424], [10.142, 4.735, 7.857], [2.964, 9.984, 8.155], [7.524, 8.889, 10.76], [4.686, 9.604, 10.161], [9.746, 7.482, 18.571], [0.076, 7.246, 5.063], [0.695, 1.366, 14.56], [6.92, 10.474, 6.075], [5.676, 9.077, 12.593], [5.449, 0.636, 6.409], [6.545, 5.991, 6.348], [4.688, 5.739, 11.424], [3.738, 6.014, 6.071], [5.057, 3.62, 7.823], [6.729, 3.73, 9.586], [7.717, 6.801, 5.592], [5.443, 2.107, 5.73], [2.614, 6.814, 5.239], [1.752, 9.341, 5.705], [2.088, 7.18, 9.907], [5.653, 4.68, 8.886], [9.348, 0.839, 7.048], [1.266, 7.563, 7.431], [7.196, 1.026, 9.921], [9.539, 5.99, 7.036], [3.376, 6.123, 7.656], [5.612, 7.051, 11.097], [9.517, 3.823, 10.837], [9.103, 8.836, 6.178], [4.389, 9.593, 11.767], [0.478, 1.538, 9.089], [10.342, 3.314, 7.076], [1.164, 0.359, 11.635], [6.91, 2.495, 10.597], [9.23, 7.217, 5.992], [4.02, 1.927, 11.398], [6.685, 8.019, 11.84], [4.517, 5.116, 9.929], [9.37, 4.23, 9.236], [3.46, 0.654, 15.674], [4.172, 0.146, 9.034], [2.227, 7.322, 11.527], [5.425, 4.839, 12.474], [0.915, 7.581, 12.456], [3.046, 8.687, 11.985], [8.909, 5.306, 15.719], [7.96, 9.428, 8.272], [0.06, 2.621, 11.253], [9.454, 0.037, 10.404], [6.523, 4.466, 5.78], [3.907, 4.44, 5.643], [3.986, 0.092, 5.889], [8.01, 10.106, 9.808], [1.427, 7.761, 5.814], [8.323, 10.082, 6.846], [5.594, 2.311, 11.486], [3.192, 6.112, 11.997], [5.176, 6.732, 5.881], [1.083, 5.178, 8.467], [6.45, 5.825, 7.999], [5.37, 0.556, 8.028], [8.243, 7.881, 19.741], [5.879, 4.462, 17.802], [7.56, 4.276, 22.115], [9.244, 5.715, 20.264], [5.014, 2.872, 16.668], [8.655, 4.746, 14.226], [7.561, 8.057, 23.494], [0.565, 6.811, 21.912], [4.06, 4.282, 22.124], [5.811, 5.393, 22.398], [4.059, 8.06, 23.5], [7.038, 6.792, 18.82], [5.811, 0.149, 22.406], [0.56, 4.281, 22.124], [9.31, 1.511, 23.887], [1.62, 4.559, 15.118], [2.309, 1.516, 23.894], [4.06, 2.812, 23.518], [5.81, 1.513, 23.884], [0.151, 2.047, 19.72], [7.624, 1.051, 19.764], [4.229, 2.595, 18.939], [2.31, 9.208, 23.931], [2.31, 3.961, 23.937], [2.018, 0.608, 20.031], [6.679, 1.622, 18.076], [9.307, 3.957, 23.936], [0.563, 9.535, 22.114], [4.053, 1.563, 21.931], [8.725, 2.78, 19.693], [2.309, 6.766, 23.877], [5.831, 0.349, 20.406], [7.559, 1.559, 21.929], [0.801, 3.899, 19.312], [9.436, 0.334, 20.307], [1.747, 7.983, 19.582], [1.076, 5.957, 17.578], [6.758, 10.348, 16.977], [7.626, 7.182, 12.846], [4.048, 6.811, 21.914], [5.893, 6.696, 17.005], [0.562, 8.058, 23.499], [5.812, 9.204, 23.926], [2.31, 0.154, 22.412], [7.56, 9.531, 22.108], [8.331, 0.309, 15.951], [9.305, 4.392, 16.983], [4.059, 9.536, 22.114], [0.678, 6.087, 19.539], [0.56, 2.812, 23.519], [4.02, 0.932, 19.831], [9.312, 6.761, 23.866], [0.181, 7.848, 16.7], [9.31, 5.392, 22.398], [2.31, 5.398, 22.403], [4.189, 4.622, 19.122], [2.134, 8.141, 16.794], [5.813, 3.958, 23.937], [4.194, 6.536, 18.227], [7.609, 9.618, 18.815], [5.808, 6.764, 23.865], [0.562, 1.563, 21.932], [7.56, 2.81, 23.515], [5.012, 0.727, 16.298], [5.776, 5.009, 20.315], [9.309, 9.202, 23.924], [2.619, 5.561, 20.231], [10.272, 0.49, 16.081], [9.312, 0.148, 22.407], [3.299, 4.184, 17.242], [7.559, 6.805, 21.91], [2.003, 9.598, 18.287], [0.169, 1.815, 17.726], [1.436, 9.753, 13.37], [3.965, 9.584, 18.992], [9.976, 6.525, 15.35], [6.02, 8.579, 16.65], [3.403, 2.249, 15.252], [2.859, 6.008, 16.133], [6.121, 3.339, 15.257], [4.843, 6.083, 15.422], [7.517, 6.069, 16.06], [6.446, 5.069, 14.184], [0.104, 9.196, 15.107], [2.523, 0.549, 17.017], [1.913, 2.953, 13.776], [7.646, 4.589, 19.101], [3.742, 7.651, 19.951], [0.933, 3.791, 17.079], [0.098, 9.689, 17.661], [3.085, 10.053, 14.618], [9.605, 6.465, 13.079]]}, "structure_after_r2SCAN": {"cell_angstrom": [10.5, 10.5, 29.0], "elements": "O O Si Si Si Si O Si O O O Si O O O O O O O O Si Si Si Si O O O O O O O Si O O O O O O Si O Si O O O Si Si Si Si O O Si Si Si O O O Si O O O O O O Si Si Si O O O O O O Hf O O O Hf O Hf O O Hf Hf O Hf O O O O Hf O Hf Hf O O O O O O O O O O O O O O O O Hf O O Hf Hf O Hf O O O O Hf Hf Hf O Hf Hf Hf Hf O O O O O O Hf O O O O Hf Hf O O Hf O Tm O O O O Tm O O O Tm O O Tm Tm Tm Tm O O Tm", "tags": "01000011111001110101001001000010001001101101101111101111101100010011000011211122222122212221112211222121211111121222211212121221121122211211212111111111111111111111", "positions_angstrom": [[1.488, 1.186, 6.862], [3.715, 1.483, 9.836], [5.208, 3.607, 6.206], [2.001, 6.512, 8.427], [0.108, 1.765, 7.557], [2.524, 10.424, 6.636], [10.14, 5.061, 11.632], [0.219, 1.075, 10.602], [3.122, 3.022, 11.959], [3.981, 0.558, 12.287], [8.21, 3.11, 11.424], [10.142, 4.735, 7.857], [2.964, 9.984, 8.155], [7.545, 8.898, 10.76], [4.715, 9.619, 10.165], [9.793, 7.414, 18.328], [0.076, 7.246, 5.063], [0.668, 1.251, 14.363], [6.92, 10.474, 6.075], [5.701, 9.062, 12.588], [5.449, 0.636, 6.409], [6.545, 5.991, 6.348], [4.676, 5.742, 11.346], [3.738, 6.014, 6.071], [5.057, 3.62, 7.823], [6.733, 3.756, 9.608], [7.717, 6.801, 5.592], [5.443, 2.107, 5.73], [2.614, 6.814, 5.239], [1.752, 9.341, 5.705], [2.108, 7.21, 9.887], [5.653, 4.68, 8.886], [9.348, 0.839, 7.048], [1.266, 7.563, 7.431], [7.312, 1.064, 9.874], [9.539, 5.99, 7.036], [3.376, 6.123, 7.656], [5.584, 7.071, 11.037], [9.58, 3.804, 10.838], [9.103, 8.836, 6.178], [4.418, 9.608, 11.767], [0.445, 1.607, 9.1], [10.342, 3.314, 7.076], [1.293, 0.371, 11.522], [6.964, 2.504, 10.581], [9.23, 7.217, 5.992], [4.086, 1.922, 11.372], [6.675, 8.004, 11.793], [4.468, 5.134, 9.864], [9.394, 4.217, 9.256], [3.433, 0.662, 15.489], [4.172, 0.146, 9.034], [2.268, 7.338, 11.488], [5.452, 4.784, 12.301], [0.938, 7.597, 12.387], [3.078, 8.691, 11.966], [8.969, 5.206, 15.557], [7.96, 9.428, 8.272], [0.091, 2.569, 11.332], [9.513, -0.021, 10.412], [6.523, 4.466, 5.78], [3.907, 4.44, 5.643], [3.986, 0.092, 5.889], [8.049, 10.103, 9.795], [1.427, 7.761, 5.814], [8.323, 10.082, 6.846], [5.674, 2.234, 11.478], [3.207, 6.121, 11.981], [5.176, 6.732, 5.881], [1.083, 5.178, 8.467], [6.45, 5.825, 7.999], [5.37, 0.556, 8.028], [8.285, 7.801, 19.485], [5.899, 4.394, 17.527], [7.624, 4.201, 21.834], [9.301, 5.626, 19.983], [4.976, 2.858, 16.355], [8.754, 4.633, 14.071], [7.624, 7.982, 23.212], [0.629, 6.736, 21.631], [4.124, 4.207, 21.843], [5.874, 5.318, 22.117], [4.122, 7.985, 23.218], [7.081, 6.738, 18.55], [5.874, 0.074, 22.125], [0.624, 4.206, 21.843], [9.374, 1.436, 23.605], [1.561, 4.509, 14.841], [2.373, 1.441, 23.613], [4.124, 2.737, 23.236], [5.874, 1.438, 23.603], [0.194, 1.969, 19.451], [7.674, 0.948, 19.493], [4.252, 2.566, 18.683], [2.374, 9.133, 23.649], [2.374, 3.886, 23.656], [2.101, 0.504, 19.795], [6.689, 1.55, 17.862], [9.37, 3.882, 23.654], [0.627, 9.46, 21.833], [4.116, 1.488, 21.65], [8.782, 2.691, 19.42], [2.372, 6.691, 23.596], [5.874, 0.277, 20.14], [7.622, 1.484, 21.648], [0.875, 3.803, 19.047], [9.501, 0.249, 20.037], [1.819, 7.899, 19.306], [1.139, 5.878, 17.312], [6.726, 10.316, 16.71], [7.61, 7.096, 12.754], [4.112, 6.736, 21.632], [5.92, 6.652, 16.741], [0.626, 7.983, 23.218], [5.876, 9.129, 23.644], [2.374, 0.079, 22.13], [7.624, 9.456, 21.826], [8.277, 0.298, 15.686], [9.354, 4.322, 16.845], [4.122, 9.46, 21.833], [0.748, 5.994, 19.259], [0.624, 2.736, 23.237], [4.082, 0.866, 19.508], [9.375, 6.686, 23.585], [0.216, 7.786, 16.5], [9.374, 5.317, 22.117], [2.374, 5.323, 22.122], [4.264, 4.57, 18.854], [2.17, 8.088, 16.527], [5.877, 3.883, 23.655], [4.229, 6.48, 17.927], [7.649, 9.538, 18.545], [5.872, 6.689, 23.583], [0.626, 1.488, 21.65], [7.624, 2.734, 23.233], [5.015, 0.731, 16.029], [5.831, 4.986, 20.04], [9.373, 9.127, 23.643], [2.678, 5.485, 19.968], [10.203, 0.411, 15.86], [9.375, 0.073, 22.126], [3.311, 4.159, 16.959], [7.622, 6.73, 21.629], [2.068, 9.524, 18.027], [0.177, 1.736, 17.462], [1.419, 9.733, 13.268], [4.048, 9.496, 18.702], [9.978, 6.46, 15.193], [6.071, 8.527, 16.364], [3.289, 2.223, 15.016], [2.883, 5.96, 15.816], [6.144, 3.242, 14.98], [4.903, 6.006, 15.159], [7.563, 5.937, 15.894], [6.54, 4.994, 13.963], [0.026, 9.106, 14.907], [2.627, 0.593, 16.924], [1.672, 2.931, 13.394], [7.769, 4.496, 18.703], [3.83, 7.58, 19.672], [1.065, 3.663, 16.811], [0.158, 9.636, 17.428], [3.043, 9.972, 14.545], [9.645, 6.479, 12.985]]}, "notes_on_the_results": {"known_limit": "Where our DFT code holds a lanthanide's 4f shell in the core, it uses pslibrary's PAW files with an added f projector. That projector was set by agreement with VASP, so a repeat in VASP isn't wholly independent. "}, "run_times": ["melt and quench of 2 cells with the learned potential PET-MAD, 64 runs (164 atoms): 2,026 to 4,630 s each on 4 vCPUs (AMD EPYC, Intel Xeon).", "r²SCAN relaxation in our DFT code, 127 runs (164 atoms): 117 to 1,345 s each on 16 vCPUs (AMD EPYC, Intel Xeon).", "HSE06 single point in our DFT code, 4 runs (164 atoms): 503 to 930 s each on 16 vCPUs (AMD EPYC, Intel Xeon)."]}